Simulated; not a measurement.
{"property": "core-level binding energies and their shifts (XPS)", "surface": "bare β-Si₃N₄(0001)", "species": "CCTBA (dicobalt hexacarbonyl tert-butylacetylene), adsorbed whole. 3 of its C are each bonded to 1 N of the surface; 1 of its Co is bonded to 1 N and 1 Si of the surface; 3 of its O are each bonded to 1 Si of the surface; 1 of its C is bonded to 1 Si of the surface. Within the adsorbate 4 Co–C bonds opened and 1 Co–C bond formed. Within the slab 1 Si–N bond opened and 1 Si–N bond formed.", "structure_from": "r²SCAN+rVV10 in our DFT code relaxed it, after a search with a learned potential. It's the lowest structure found in which the adsorbate stays whole, but the search also met a lower product of a reaction. In that functional it lies at -7.49 eV from the clean slab and the free adsorbate.", "series": ["Core levels after adsorption of CCTBA on β-Si₃N₄(0001), changing how the surface is ended"], "slab": "The slab was cut from the bulk crystal, with five atomic planes. Its lowest layers are held at the bulk's places, and their cut bonds are capped with H. Its top was annealed with the learned potential PET-MAD-S 1.6, and r²SCAN+rVV10 then chose among several forms. Here its cell has 45 Si, 60 N, 28 H, 12 C, 2 Co and 6 O in all, on 1.50 nm², which makes 0.67 of the added species per nm². This is the cleaved face, whose threefold Si and twofold N atoms have states in the gap. The crystal's own narrow channels run straight through the slab, to its held back. The clean face is metastable, as a rearranged form of a slab of 123 atoms lies about 1.5 eV lower in r²SCAN+rVV10.", "definition": "A binding energy is the energy that takes one electron out of that atom's core shell, with the other electrons relaxed and the nuclei held, as in the main line of an X-ray photoelectron spectrum (XPS). It counts from the clean face's vacuum level, with the substrate's own lines held where they are on the clean face, as spectra are aligned in practice. A measured spectrum counts from the sample's Fermi level, and so lies several eV lower, so it's the distances between the lines here, the substrate's included, that compare with one. A shift is this line less the other, so that a positive one is a higher binding energy. Its initial-state part is the change in the depth of the shell's Kohn–Sham level without a hole, and its final-state part is the rest, which is negative where the hole is better screened. Satellites, multiplets and vibrations are left out.", "method": "Plane-wave PAW DFT in VASP 6.6.1, in r²SCAN, HSE06 and PBEsol, all on that one structure, with a cutoff of 450 eV, real-space projectors, Gaussian smearing of 0.05 eV, the Γ point, and the Coulomb kernel cut off across the vacuum. The PAW files are Si_GW, N_GW, H, C, Co and O. Each energy is the difference of two self-consistent total energies, with and without the hole (ΔSCF). The hole is spherical and has no spin, and the rest of the core is frozen. The runs have no spin. The electron leaves the slab. Our own classical correction turns the thin slab, with a hole in every cell, into a thick solid with one hole. It treats the hole as a charge in a layered dielectric (after Komsa and Pasquarello, Phys. Rev. Lett. 110, 095505, 2013), whose permittivity is the slab's own answer to a field in r²SCAN. With a hole the bands' fillings are held, with few or no empty bands, so VASP's warnings of too few bands and of their order are expected. The energy is minimised until a step gains under 3 meV, or for at most 16 steps (twice, if those still gain over 30), in PBEsol from the ground state's orbitals, and then in each other functional from the last one's. That aims at the state which grows out of the ground state, though where the hole pulls an empty level down, electrons can drift into it. Charges are Bader's, from critic2, and count the hole's own. They're only a rough guide to a shift, since a hole makes its atom's basin swell, and the border between two atoms of one element moves easily. So a species' gain of Bader electrons overstates what the hole draws from the slab, most of all where its atom is bonded to the surface. A bond here is a distance within about 0.4 Å of the sum of two covalent radii.", "scale": "The calculation gives only differences, so each functional is made to match one measured line of each element, which no shift depends on: Co 2p3/2 at 778.06 eV from the Fermi level in CoTe₂ (as given by Shelke et al., 2025), with HSE06 made to match r²SCAN on CoCp(CO)2 gas instead; O 1s at 539.9 eV in H2O gas (as given by Ozaki et al., 2016); C 1s at 290.84 eV in CH4 gas (as given by Wang and Chong, 2025); N 1s at 405.52 eV in NH3 gas (as given by Jana and Herbert, 2023); Si 2p3/2 at 107.1 eV in SiH4 gas (our estimate from the 107.3 eV that Ozaki et al., 2016 give for Si 2p, which we take for the doublet's centre). ", "known_errors": "Our lab check was on OH, water and small molecules on oxides, half of them on TiO₂. r²SCAN missed 14 measured shifts between two lines of one element in one sample by 0.30 eV on average, or 11% of their mean size (HSE06 by 0.31 eV and PBEsol by 0.29 eV), and by 1.1 at most, and had the right sign in 14 of the 14 of 0.2 eV or more. It missed 4 distances between lines of unlike elements by 0.34 eV on average, or 0.16% (HSE06 by 0.26 eV and PBEsol by 0.53 eV), and by 0.5 at most. That met our own marks. It had no case like this one, with such a species on this sort of substrate, so these values' errors may be larger. A transition metal's own line in a compound is less sure: r²SCAN missed 6 measured shifts of Ti, Cr, Fe and Co between gases by 0.45 eV on average, or 18% (HSE06 by 0.30 eV). The scale of Co is set in a metallic crystal, and carries over to other materials less well. On such scales r²SCAN's binding energies of gases were off from measurements by -0.1 to +0.1 eV for Sn, -1.2 to -0.3 eV for Ti, -1.1 to -0.3 eV for Cr, +0.3 to +0.4 eV for Fe and +0.2 to +0.9 eV for Co (at most 0.3%), and no other element was tested. A distance between such a line and another element's has that error too, and shifts between like compounds should be surer. On the molecules by which we chose the PAW files, r²SCAN's shifts differed on average from those of all-electron PySCF, whose whole core relaxes, by 0.04 eV for Co (5%; 2 molecules; 0.17 eV in the final-state part alone), 0.03 eV for O (2%; 8 molecules; 0.05 eV in the final-state part alone), 0.05 eV for C (1%; 10 molecules; 0.03 eV in the final-state part alone), 0.04 eV for N (1%; 8 molecules; 0.02 eV in the final-state part alone) and 0.18 eV for Si (7%; 6 molecules; 0.11 eV in the final-state part alone). In tests on a few insulators and semiconductors, a line moved by 0.03 eV on average and 0.16 at most with the holes twice as far apart, at the same coverage (21 holes, in PBEsol); by 0.03 eV on average and 0.10 at most with a thicker slab (9 holes, in PBEsol); by 0.01 eV on average and 0.08 at most with a finer k-mesh (15 holes, in PBEsol); by 0.03 eV on average and 0.13 at most with a cutoff of 600 eV and exact projectors (9 holes, in r²SCAN). Between our thin slabs of one compound, the distance of the substrate's own lines from each other varies by up to about 0.4 eV (0.7 in SrTiO₃). No shift of a surface species from a free molecule was checked against measurements, and such a one also has the error of the face's vacuum level. The lines are for this coverage, and include the field of the species in the other cells. In three PBEsol tests outside metals, a quarter of the coverage moved a line by 0.14 to 0.37 eV, or 14 to 27% of the species' change to the vacuum level. A line also depends on its structure: bonds 0.02 Å shorter moved one molecule's Hf 4f by 0.22 eV.", "doubts_on_the_structure": ["It counts as whole, but has 4 Co–C bonds stretched by over 18%, and so has gone part of the way to a reaction."], "not_calculated": "The lines of 7 further sorts of atom in or beside the species.", "substrate": {"about": "Its own lines are of a hole on one atom near the clean slab's middle, which is only 3 Å under its outermost atoms, moved by their initial-state shifts to the mean of that element's atoms there.", "binding_energy_eV": {"Si 2p3/2": {"r²SCAN": 106.81, "HSE06": 106.81, "PBEsol": 106.73}, "N 1s": {"r²SCAN": 402.64, "HSE06": 402.66, "PBEsol": 402.81}}, "standard_deviation_of_those_atoms'_levels_in_r²SCAN_eV": {"Si": 0.15, "N": 0.25}, "electronic_permittivity_in_the_slab's_middle_in_r²SCAN": 4.2, "change_of_the_vacuum_level_from_the_clean_face's_in_r²SCAN_eV": 0.03}, "lines": [{"line": "Co 2p3/2", "atom": "Co1", "which_is": "Co in CCTBA, bonded to 4 C and Co, and to N and Si of the surface", "atoms_like_it_with_itself": 1, "bond_lengths_ang": {"C": [1.71, 2.0, 2.01, 2.31], "Co": [2.6], "surface N": [2.14], "surface Si": [2.22]}, "height_over_the_clean_face's_outermost_heavy_atom_ang": 1.2, "binding_energy_eV": {"r²SCAN": 785.4, "HSE06": 785.56, "PBEsol": 785.27}, "shifts": [{"from": "free CCTBA's Co bonded to 5 C and Co", "eV": {"r²SCAN": -1.44, "HSE06": -1.07, "PBEsol": -1.56}, "initial-state_part_in_r²SCAN_eV": -0.28, "final-state_part_in_r²SCAN_eV": -1.16}], "in_r²SCAN": {"bader_charge_without_and_with_the_hole_e": [0.39, 0.26], "species'_gain_of_bader_electrons_with_the_hole": 0.46, "correction_for_the_hole's_images_already_included_eV": 2.12}}, {"line": "O 1s", "atom": "O2", "which_is": "O in CCTBA, bonded to C, and to Si of the surface", "atoms_like_it_with_itself": 2, "bond_lengths_ang": {"C": [1.33], "surface Si": [1.71]}, "height_over_the_clean_face's_outermost_heavy_atom_ang": 1.0, "doubt": "Its energy was slow to settle, probably as electrons drifted into a level that the hole pulls down. So every functional's value may include some or all of that transfer, and a measured line may be split, or lie higher. ", "binding_energy_eV": {"r²SCAN": 537.59, "HSE06": 537.51, "PBEsol": 537.7}, "shifts": [{"from": "free CCTBA's O bonded to C", "eV": {"r²SCAN": -1.93, "HSE06": -2.0, "PBEsol": -1.84}, "initial-state_part_in_r²SCAN_eV": -0.77, "final-state_part_in_r²SCAN_eV": -1.16}], "in_r²SCAN": {"bader_charge_without_and_with_the_hole_e": [-1.35, -0.81], "species'_gain_of_bader_electrons_with_the_hole": 0.34, "range_of_the_like_atoms'_initial-state_shifts_from_this_one_eV": [0.0, 0.17], "correction_for_the_hole's_images_already_included_eV": 2.06}}, {"line": "O 1s", "atom": "O3", "which_is": "O in CCTBA, bonded to C, and to Si of the surface", "atoms_like_it_with_itself": 1, "bond_lengths_ang": {"C": [1.34], "surface Si": [1.65]}, "height_over_the_clean_face's_outermost_heavy_atom_ang": 0.9, "binding_energy_eV": {"r²SCAN": 538.36, "HSE06": 538.42, "PBEsol": 538.41}, "shifts": [{"from": "free CCTBA's O bonded to C", "eV": {"r²SCAN": -1.16, "HSE06": -1.09, "PBEsol": -1.13}, "initial-state_part_in_r²SCAN_eV": -0.18, "final-state_part_in_r²SCAN_eV": -0.98}], "in_r²SCAN": {"bader_charge_without_and_with_the_hole_e": [-1.39, -0.81], "species'_gain_of_bader_electrons_with_the_hole": 0.33, "correction_for_the_hole's_images_already_included_eV": 2.06}}, {"line": "C 1s", "atom": "C4", "which_is": "C in CCTBA, bonded to O and Co, and to N of the surface", "atoms_like_it_with_itself": 2, "bond_lengths_ang": {"O": [1.33], "Co": [2.02], "surface N": [1.29]}, "height_over_the_clean_face's_outermost_heavy_atom_ang": 0.6, "doubt": "Its energy was slow to settle, probably as electrons drifted into a level that the hole pulls down. So every functional's value may include some or all of that transfer, and a measured line may be split, or lie higher. ", "binding_energy_eV": {"r²SCAN": 292.13, "HSE06": 292.31, "PBEsol": 292.22}, "shifts": [{"from": "free CCTBA's C bonded to O and Co (the mean of 6 such atoms, at 293.23 eV in r²SCAN, which lie from 293.15 to 293.38)", "eV": {"r²SCAN": -1.1, "HSE06": -1.28, "PBEsol": -1.02}, "initial-state_part_in_r²SCAN_eV": 0.82, "final-state_part_in_r²SCAN_eV": -1.92}], "in_r²SCAN": {"bader_charge_without_and_with_the_hole_e": [1.28, 0.17], "species'_gain_of_bader_electrons_with_the_hole": 1.19, "range_of_the_like_atoms'_initial-state_shifts_from_this_one_eV": [0.0, 0.34], "correction_for_the_hole's_images_already_included_eV": 2.06}}, {"line": "Co 2p3/2", "atom": "Co5", "which_is": "Co in CCTBA, bonded to 4 C and Co", "atoms_like_it_with_itself": 1, "bond_lengths_ang": {"C": [1.71, 1.83, 1.88, 2.02], "Co": [2.6]}, "height_over_the_clean_face's_outermost_heavy_atom_ang": 1.4, "binding_energy_eV": {"r²SCAN": 786.19, "HSE06": 786.42, "PBEsol": 785.99}, "shifts": [{"from": "free CCTBA's Co bonded to 5 C and Co", "eV": {"r²SCAN": -0.7, "HSE06": -0.26, "PBEsol": -0.89}, "initial-state_part_in_r²SCAN_eV": 0.41, "final-state_part_in_r²SCAN_eV": -1.11}], "in_r²SCAN": {"bader_charge_without_and_with_the_hole_e": [0.71, 0.52], "species'_gain_of_bader_electrons_with_the_hole": 0.5, "correction_for_the_hole's_images_already_included_eV": 2.11}}, {"line": "C 1s", "atom": "C6", "which_is": "C in CCTBA, bonded to O and 2 Co, and to N of the surface", "atoms_like_it_with_itself": 1, "bond_lengths_ang": {"O": [1.33], "Co": [1.88, 2.31], "surface N": [1.41]}, "height_over_the_clean_face's_outermost_heavy_atom_ang": 0.7, "doubt": "Its energy was slow to settle, probably as electrons drifted into a level that the hole pulls down. So every functional's value may include some or all of that transfer, and a measured line may be split, or lie higher. ", "binding_energy_eV": {"r²SCAN": 291.97, "HSE06": 292.2, "PBEsol": 292.08}, "shifts": [{"from": "free CCTBA's C bonded to O and Co (the mean of 6 such atoms, at 293.23 eV in r²SCAN, which lie from 293.15 to 293.38)", "eV": {"r²SCAN": -1.26, "HSE06": -1.39, "PBEsol": -1.16}, "initial-state_part_in_r²SCAN_eV": 1.11, "final-state_part_in_r²SCAN_eV": -2.37}], "in_r²SCAN": {"bader_charge_without_and_with_the_hole_e": [0.94, -0.01], "species'_gain_of_bader_electrons_with_the_hole": 0.91, "correction_for_the_hole's_images_already_included_eV": 2.11}}, {"line": "C 1s", "atom": "C7", "which_is": "C in CCTBA, bonded to H and C, and to Si of the surface", "atoms_like_it_with_itself": 1, "bond_lengths_ang": {"H": [1.09], "C": [1.35], "surface Si": [1.8]}, "height_over_the_clean_face's_outermost_heavy_atom_ang": 1.4, "binding_energy_eV": {"r²SCAN": 287.81, "HSE06": 287.87, "PBEsol": 288.03}, "shifts": [{"from": "free CCTBA's C bonded to H, C and 2 Co", "eV": {"r²SCAN": -2.38, "HSE06": -2.24, "PBEsol": -2.35}, "initial-state_part_in_r²SCAN_eV": -1.67, "final-state_part_in_r²SCAN_eV": -0.71}], "in_r²SCAN": {"bader_charge_without_and_with_the_hole_e": [-0.85, -1.6], "species'_gain_of_bader_electrons_with_the_hole": 0.4, "correction_for_the_hole's_images_already_included_eV": 2.17}}, {"line": "O 1s", "atom": "O8", "which_is": "O in CCTBA, bonded to C", "atoms_like_it_with_itself": 1, "bond_lengths_ang": {"C": [1.16]}, "height_over_the_clean_face's_outermost_heavy_atom_ang": 3.3, "binding_energy_eV": {"r²SCAN": 537.69, "HSE06": 537.79, "PBEsol": 537.68}, "shifts": [{"from": "free CCTBA's O bonded to C", "eV": {"r²SCAN": -1.83, "HSE06": -1.72, "PBEsol": -1.86}, "initial-state_part_in_r²SCAN_eV": -0.42, "final-state_part_in_r²SCAN_eV": -1.41}], "in_r²SCAN": {"bader_charge_without_and_with_the_hole_e": [-1.17, -0.72], "species'_gain_of_bader_electrons_with_the_hole": 0.43, "correction_for_the_hole's_images_already_included_eV": 2.2}}, {"line": "O 1s", "atom": "O9", "which_is": "O in CCTBA, bonded to C", "atoms_like_it_with_itself": 2, "bond_lengths_ang": {"C": [1.14]}, "height_over_the_clean_face's_outermost_heavy_atom_ang": 3.6, "doubt": "Its energy was slow to settle, probably as electrons drifted into a level that the hole pulls down. So every functional's value may include some or all of that transfer, and a measured line may be split, or lie higher. ", "binding_energy_eV": {"r²SCAN": 538.97, "HSE06": 539.16, "PBEsol": 538.88}, "shifts": [{"from": "free CCTBA's O bonded to C", "eV": {"r²SCAN": -0.55, "HSE06": -0.35, "PBEsol": -0.66}, "initial-state_part_in_r²SCAN_eV": 0.59, "final-state_part_in_r²SCAN_eV": -1.14}], "in_r²SCAN": {"bader_charge_without_and_with_the_hole_e": [-1.11, -0.67], "species'_gain_of_bader_electrons_with_the_hole": 0.42, "correction_for_the_hole's_images_already_included_eV": 2.22}}, {"line": "C 1s", "atom": "C10", "which_is": "C in CCTBA, bonded to 2 C and Co", "atoms_like_it_with_itself": 1, "bond_lengths_ang": {"C": [1.35, 1.53], "Co": [2.01]}, "height_over_the_clean_face's_outermost_heavy_atom_ang": 2.2, "binding_energy_eV": {"r²SCAN": 288.39, "HSE06": 288.5, "PBEsol": 288.64}, "shifts": [{"from": "free CCTBA's C bonded to 2 C and 2 Co", "eV": {"r²SCAN": -1.93, "HSE06": -1.79, "PBEsol": -1.92}, "initial-state_part_in_r²SCAN_eV": -0.84, "final-state_part_in_r²SCAN_eV": -1.09}], "in_r²SCAN": {"bader_charge_without_and_with_the_hole_e": [-0.27, -1.08], "species'_gain_of_bader_electrons_with_the_hole": 0.43, "correction_for_the_hole's_images_already_included_eV": 2.18}}, {"line": "N 1s", "atom": "N11", "which_is": "surface N bonded to 2 Si, and to C and Co of the species", "atoms_like_it_with_itself": 1, "bond_lengths_ang": {"Si": [1.8, 1.83], "species C": [1.41], "species Co": [2.14]}, "height_over_the_clean_face's_outermost_heavy_atom_ang": -0.3, "binding_energy_eV": {"r²SCAN": 404.07, "HSE06": 404.16, "PBEsol": 404.23}, "shifts": [{"from": "the substrate's own line", "eV": {"r²SCAN": 1.44, "HSE06": 1.5, "PBEsol": 1.42}, "initial-state_part_in_r²SCAN_eV": 1.75, "final-state_part_in_r²SCAN_eV": -0.31}], "in_r²SCAN": {"bader_charge_without_and_with_the_hole_e": [-1.83, -1.53], "correction_for_the_hole's_images_already_included_eV": 2.04}}, {"line": "Si 2p3/2", "atom": "Si12", "which_is": "surface Si bonded to 3 N, and to O of the species", "atoms_like_it_with_itself": 2, "bond_lengths_ang": {"N": [1.63, 1.76, 1.77], "species O": [1.71]}, "height_over_the_clean_face's_outermost_heavy_atom_ang": -0.2, "binding_energy_eV": {"r²SCAN": 106.6, "HSE06": 106.61, "PBEsol": 106.54}, "shifts": [{"from": "the substrate's own line", "eV": {"r²SCAN": -0.21, "HSE06": -0.2, "PBEsol": -0.18}, "initial-state_part_in_r²SCAN_eV": -0.28, "final-state_part_in_r²SCAN_eV": 0.07}], "in_r²SCAN": {"bader_charge_without_and_with_the_hole_e": [3.09, 3.09], "range_of_the_like_atoms'_initial-state_shifts_from_this_one_eV": [0.0, 0.13], "correction_for_the_hole's_images_already_included_eV": 1.99}}, {"line": "Si 2p3/2", "atom": "Si13", "which_is": "surface Si bonded to 3 N, and to O of the species", "atoms_like_it_with_itself": 1, "bond_lengths_ang": {"N": [1.7, 1.73, 1.74], "species O": [1.65]}, "height_over_the_clean_face's_outermost_heavy_atom_ang": -0.3, "binding_energy_eV": {"r²SCAN": 107.55, "HSE06": 107.62, "PBEsol": 107.41}, "shifts": [{"from": "the substrate's own line", "eV": {"r²SCAN": 0.74, "HSE06": 0.81, "PBEsol": 0.69}, "initial-state_part_in_r²SCAN_eV": 0.73, "final-state_part_in_r²SCAN_eV": 0.01}], "in_r²SCAN": {"bader_charge_without_and_with_the_hole_e": [3.1, 3.08], "correction_for_the_hole's_images_already_included_eV": 1.99}}, {"line": "Si 2p3/2", "atom": "Si14", "which_is": "surface Si bonded to 3 N, and to C of the species", "atoms_like_it_with_itself": 1, "bond_lengths_ang": {"N": [1.75, 1.75, 1.83], "species C": [1.8]}, "height_over_the_clean_face's_outermost_heavy_atom_ang": -0.2, "binding_energy_eV": {"r²SCAN": 106.53, "HSE06": 106.59, "PBEsol": 106.47}, "shifts": [{"from": "the substrate's own line", "eV": {"r²SCAN": -0.28, "HSE06": -0.22, "PBEsol": -0.26}, "initial-state_part_in_r²SCAN_eV": -0.12, "final-state_part_in_r²SCAN_eV": -0.16}], "in_r²SCAN": {"bader_charge_without_and_with_the_hole_e": [2.97, 2.62], "correction_for_the_hole's_images_already_included_eV": 2.05}}, {"line": "Si 2p3/2", "atom": "Si15", "which_is": "surface Si bonded to 3 N, and to Co of the species", "atoms_like_it_with_itself": 1, "bond_lengths_ang": {"N": [1.73, 1.79, 1.8], "species Co": [2.22]}, "height_over_the_clean_face's_outermost_heavy_atom_ang": -0.2, "binding_energy_eV": {"r²SCAN": 106.39, "HSE06": 106.48, "PBEsol": 106.39}, "shifts": [{"from": "the substrate's own line", "eV": {"r²SCAN": -0.42, "HSE06": -0.34, "PBEsol": -0.34}, "initial-state_part_in_r²SCAN_eV": 0.19, "final-state_part_in_r²SCAN_eV": -0.61}], "in_r²SCAN": {"bader_charge_without_and_with_the_hole_e": [2.33, 2.02], "correction_for_the_hole's_images_already_included_eV": 2.04}}], "agreement_of_the_functionals": {"shifts_whose_sign_they_agree_on": 15, "shifts_whose_sign_they_disagree_on": 0, "their_mean_span": "0.20 eV, or 17% of the shifts' mean size"}, "clean_face's_top_atoms'_binding_energies_in_r²SCAN_eV": ["N bonded to 3 Si, 0.0 Å deep: 404.16", "Si bonded to 3 N, 0.5 Å deep: 107.24", "N bonded to 2 Si, 0.2 Å deep: 401.74", "Si bonded to 4 N, 1.6 Å deep: 106.64", "N bonded to 3 Si, 1.7 Å deep: 402.12", "N bonded to 3 Si, 1.7 Å deep: 402.98"], "structure": {"about": "In Å, with z along the outward normal. The atoms with lines are numbered, and the rest of the species and the slab's nearest atoms follow.", "cell_ang": [[13.158, 0.0, 0.0], [-6.579, 11.395, 0.0], [0.0, 0.0, 23.0]], "atoms": ["Co1 0.00 0.00 0.00", "O2 -3.09 4.20 -0.27", "O3 1.16 -2.75 -0.32", "C4 -1.81 4.03 -0.62", "Co5 -1.34 2.22 0.16", "C6 0.40 2.21 -0.55", "C7 2.86 0.13 0.18", "O8 -1.88 -0.71 2.03", "O9 -0.36 3.72 2.37", "C10 1.77 -0.08 0.95", "N11 0.88 1.27 -1.49", "Si12 -4.09 4.87 -1.48", "Si13 2.09 -3.45 -1.49", "Si14 2.68 0.97 -1.40", "Si15 -1.55 -0.69 -1.43", "C 1.21 0.64 3.27", "C 1.92 -0.43 2.43", "C 3.39 -0.45 2.88", "C 1.34 -1.82 2.74", "C -0.74 3.13 1.47", "C -2.89 1.87 1.07", "O -3.85 1.67 1.64", "C 0.18 -1.89 -0.63", "C -1.12 -0.33 1.25", "O 1.13 3.30 -0.34", "H 1.36 0.44 4.33", "H 0.14 0.67 3.08", "H 1.62 1.63 3.05", "H 3.87 0.52 2.74", "H 3.44 -0.70 3.94", "H 3.97 -1.21 2.34", "H 0.30 -1.91 2.44", "H 1.91 -2.60 2.23", "H 1.39 -2.00 3.82", "H 3.87 0.03 0.58", "N -1.19 4.81 -1.44", "N -0.73 -2.30 -1.52", "N -5.71 4.92 -1.43", "N 1.24 -3.49 -2.96", "N -1.12 -0.11 -3.01", "N 3.55 -2.53 -1.70", "N 3.05 -4.88 -1.22", "N 3.03 0.15 -2.90", "N 3.35 2.58 -1.39", "Si 2.29 3.96 -1.50", "N -3.51 4.04 -2.93", "N -3.27 -1.14 -1.23", "Si -0.09 1.26 -3.00", "Si 4.37 -4.04 -1.82", "N -3.15 1.56 -1.50", "Si -0.43 4.19 -2.89", "N 1.27 3.94 -2.94", "Si -4.11 0.27 -1.69", "N -1.11 2.61 -2.97", "Si -0.48 -3.41 -2.92", "Si -6.62 5.04 -2.81", "Si 4.99 2.63 -1.73", "Si -4.00 4.84 -4.37", "Si 2.25 -3.55 -4.39"]}, "run_times": ["the ground state of a slab in VASP, in PBEsol and then r²SCAN and then HSE06, with its answer to a field (153 atoms): 1,668 s on 16 vCPUs (AMD EPYC).", "a core hole of a slab in VASP, in PBEsol and then r²SCAN and then HSE06, 15 runs (153 atoms): 1,032 to 2,333 s each on 16 vCPUs (AMD EPYC, Intel Xeon)."]}